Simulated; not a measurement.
{"formula": "CaScNi2Si4", "space_group": "Amm2", "property": "optical response and colour of a metal", "method": {"name": "r²SCAN", "program": "dft", "known_error": "In our tests on 21 metals, its reflectance near 633 nm missed the measured one by 4 percentage points in the median, but by 19 to 28 in copper, TiN and AuAl₂, and in an earlier test by 38 in VN."}, "notes": ["The spectrum is that of independent particles, without local fields or spin–orbit coupling. The free electrons' damping isn't calculated, but taken as 0.1 eV. The transitions between bands are smeared by 0.1 eV, and their lifetimes, which would smooth peaks and dips, are left out.", "A reflectance is a flat surface's at normal incidence, and the colour is that of its mirror reflection in daylight. They and ε are means over polarisations. The film is free-standing and has that mean ε, and the sunlight is AM1.5G. The sphere is far smaller than the wavelength, and a value for a range is a mean over photon energy. The dip is the lowest clear local minimum from 390 to 750 nm, and its place is only rough.", "The lowest plasmon is taken as the first energy at which ε₁ rises through zero with an ε₂ under 2, or under 5 if that zero is sharp. The strongest peak of energy loss can lie far higher. Over 8 eV ε₁ often grazes zero, so the plasmon can be many eV wide, and another zero could have counted. Its energy hasn't been tested against measurement."], "values": {"unscreened_plasma_energy_of_free_electrons_eV": 4.75, "least_unscreened_plasma_energy_over_polarisations_eV": 3.55, "polarisation_of_plasmon_and_onset": "along a", "lowest_plasmon_eV": 16.86, "interband_onset_eV": null, "reflectance_percent": {"450 nm": 47, "550 nm": 46, "633 nm": 44, "650 nm": 43}, "permittivity_at_633_nm": {"ε1": 6.7, "ε2": 15}, "dip_in_reflectance": {"wavelength_nm": 720, "reflectance_percent": 38}, "interband_ε2": {"0.5 eV": 37, "0.75 eV": 36, "1 eV": 22, "1.25 eV": 14, "1.5 eV": 10, "2 eV": 15, "3 eV": 13, "5 eV": 9.1}, "colour_CIELAB": {"L*": 74, "a*": -1, "b*": -1, "C*": 1}, "sunlight_absorbed_by_an_opaque_piece_percent": 47, "daylight_through_a_10_nm_film_percent": 28, "width_of_hyperbolic_range_eV": 0.0, "absorption_of_a_small_sphere_in_water_um2_per_um3": {"400 to 700 nm": 15, "700 to 1350 nm": 9.3}, "mean_interband_ε2_from_800_to_2500_nm": 23}, "structure": {"cell": {"a": 3.842, "b": 3.912, "c": 16.674}, "sites": [["Ca", "2a", 0, 0, 0], ["Sc", "2b", 0.5, 0, 0.2159], ["Ni", "2a", 0, 0, 0.7795], ["Ni", "2b", 0.5, 0, 0.4291], ["Si", "2a", 0, 0, 0.3533], ["Si", "2a", 0, 0, 0.6488], ["Si", "2b", 0.5, 0, 0.5682], ["Si", "2b", 0.5, 0, 0.8537]], "relaxed_in": "r²SCAN", "starting_structure": "a calculated one from the Open Quantum Materials Database"}, "ground_state": {"method": "r²SCAN", "program": "dft", "energy_above_hull_meV_per_atom": 10, "magnetic_order": "none"}, "notes_on_the_results": {"notes": ["The free electrons' plasma energy is 4.75 eV (5.5 along a, 5.0 along b and 3.5 along c). The plasmon is given for light polarised along a, where the crystal conducts best. That polarisation's ε₁ first rises through zero at 1.56 eV, but with an ε₂ of 11 that is too damped to count as a plasmon. The lowest zero that is sharp, or has little loss, is the plasmon at 16.86 eV.", "Up to 8 eV, the mean ε₂ of the transitions between bands has a local peak of 16 at 2.1 eV. For light polarised along a, the ε₂ of the transitions between bands is already over 1 at 0.3 eV, the lowest energy that is looked at, so no onset is given. A clear window, in which it stays under 1 just above the plasmon, is looked for only where the plasmon lies under 5 eV.", "Between 0.5 and 5 eV, a small sphere of it in water absorbs with its most prominent peak at 1.53 eV, where its cross-section for each volume is 14 μm² per μm³ and ε is −0.79 + 11i for the polarisation that absorbs most. By 5 eV that cross-section has risen further, to 54. The sphere's plasmon needs ε₁ near −3.5 and a small ε₂.", "From 3.75 eV to 5.60 eV, ε₁ is negative for one polarisation and positive for another, and that is the widest of several such stretches. But to count as hyperbolic it has to be larger in size than ε₂ in both, and no such range is 0.05 eV wide. Within that stretch it comes nearest at 4.72 eV, where ε is −0.06 + 9.8i along a, 1.7 + 9.3i along b and −2.0 + 9.4i along c."]}, "run_times": {"this_property": ["r²SCAN single point with independent-particle optics (8 atoms, 512 k-points, 256-point k-mesh for the optics, 97 bands, k·p interpolation between the k-points): 1.7 min on 4 vCPUs (AMD EPYC)."]}}